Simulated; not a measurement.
{"formula": "C10H15AuClOP", "space_group": "P-1", "property": "band gap", "method": {"name": "HSE06, without phonons or spin–orbit coupling, but for the values that name the coupling", "program": "dft", "known_error": "In our tests on crystals of molecules or rare-gas atoms, HSE06's gap was 2 to 4.6 eV narrower than our G₀W₀'s and 3.8 narrower than one measured band gap, though 0.3 above one edge of absorption."}, "notes": ["The change that spin–orbit coupling makes to the gap is from HSE06 made self-consistent with it.", "Coordinates of k are in the reciprocal axes of the conventional cell."], "structure": {"cell": {"a": 6.242, "b": 9.772, "c": 9.784, "alpha": 94.86, "beta": 91.6, "gamma": 105.41}, "sites": [["Au", "2i", 0.2142, 0.0369, 0.1288], ["H", "2i", 0.0422, 0.7677, 0.253], ["H", "2i", 0.0004, 0.4827, 0.2996], ["H", "2i", 0.0451, 0.3938, 0.049], ["H", "2i", 0.119, 0.7483, 0.4993], ["H", "2i", 0.206, 0.8195, 0.842], ["H", "2i", 0.2104, 0.4885, 0.4277], ["H", "2i", 0.2649, 0.6067, 0.2979], ["H", "2i", 0.2864, 0.3399, 0.0067], ["H", "2i", 0.2888, 0.1573, 0.8205], ["H", "2i", 0.3063, 0.5221, 0.0555], ["H", "2i", 0.3975, 0.4728, 0.7652], ["H", "2i", 0.4168, 0.6552, 0.8092], ["H", "2i", 0.4436, 0.5926, 0.6368], ["H", "2i", 0.4787, 0.1331, 0.4036], ["H", "2i", 0.4487, 0.8883, 0.3499], ["C", "2i", 0.0278, 0.2213, 0.5334], ["C", "2i", 0.0704, 0.2096, 0.6714], ["C", "2i", 0.1743, 0.1932, 0.4363], ["C", "2i", 0.1788, 0.4983, 0.319], ["C", "2i", 0.2224, 0.4127, 0.0749], ["C", "2i", 0.2572, 0.1688, 0.7131], ["C", "2i", 0.2674, 0.3941, 0.226], ["C", "2i", 0.364, 0.1545, 0.4788], ["C", "2i", 0.4048, 0.1424, 0.6169], ["C", "2i", 0.4829, 0.5814, 0.7441], ["P", "2i", 0.1219, 0.2092, 0.2572], ["O", "2i", 0.1378, 0.7994, 0.7473], ["Cl", "2i", 0.3175, 0.8342, 0.0383]], "relaxed_in": "r²SCAN+rVV10", "starting_structure": "a measured one from the Crystallography Open Database"}, "values": {"band_gap_eV": 4.62, "gap_type": "indirect", "valence_top_at": "zone-boundary point k = (0.5, −0.5, 0)", "conduction_bottom_at": "zone-boundary point k = (0.5, 0, −0.5)", "least_direct_gap_eV": 4.68, "least_direct_gap_at": "zone-boundary point k = (0.5, −0.5, 0)", "band_gap_with_spin_orbit_eV": 4.52, "least_direct_gap_with_spin_orbit_eV": 4.6}, "ground_state": {"method": "r²SCAN+rVV10", "program": "dft", "energy_above_hull_meV_per_atom": 91, "band_gap_eV": 3.87, "band_gap_with_spin_orbit_eV": 3.8, "magnetic_order": "none"}, "notes_on_the_results": {"notes": ["The remaining notes are on the crystal's structure and ground state.", "Its volume ends 6% smaller than in the measured structure from which it began. The calculation leaves out thermal and zero-point expansion."]}, "run_times": {"this_property": ["HSE06 single point with band energies, 2 runs (58 atoms): 47 s (8 k-points, bands at 3 k-points) and 60 s (12 k-points, bands at 7 k-points) on 16 vCPUs (Intel Xeon).", "HSE06+SOC single point with band energies (58 atoms, 8 k-points, bands at 3 k-points): 3.3 min on 32 vCPUs (Intel Xeon).", "Together these used 2.3 vCPU-hours."]}}